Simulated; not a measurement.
{"formula": "CsMn5S8", "space_group": "P1", "property": "magnetic ground state among collinear orders", "method": {"name": "r²SCAN", "program": "dft", "known_error": "On insulators without a U in our tests, it told rightly whether a magnet has a net moment or is an antiferromagnet in 124 of 135, missed measured ordered moments by 0.4 μB on average, and gave an order to 9 of 22 that really have none. Its competing phases and elements may have used any of our builds. Put on one zero, their energies agreed within 0.13 meV per atom in nine of ten, but about one magnetic run in fifty ended in another state."}, "notes": ["The moments are spins alone, and a site's is that within a sphere whose radius is about 0.4 of its atom's shortest bond.", "A label such as Mn3 counts that element's sites, in the structure's order.", "The crystal's structure is within 0.1 Å of space group P-1."], "caution": "Some of these results are doubtful; see the notes after them.", "values": {"magnetic_order": "ferrimagnetic", "kind_of_order_is_decided_in_this_method": false, "net_moment_μB_per_formula_unit": 4.0, "magnetisation_T": 0.16, "site_moments_μB": {"Mn3": -3.56, "Mn5": 3.58, "Mn1": 3.57, "Mn4": -3.57, "Mn2": 3.57, "S1": -0.05, "S7": -0.05, "S2": -0.05, "S6": 0.04, "S3": -0.03, "S5": 0.06, "S4": 0.06}, "list_of_orders": [{"order": "parallel spins", "energy_meV_per_magnetic_atom": 0}, {"order": "spins opposed in none of the Mn–Mn pairs at 3.13 Å, all at 3.41 Å, none at 3.45 Å and all at 4.55 Å", "energy_meV_per_magnetic_atom": 0.8}, {"order": "spins opposed in all of the Mn–Mn pairs at 3.13 Å, all at 3.41 Å, none at 3.45 Å and none at 4.55 Å", "energy_meV_per_magnetic_atom": 5.9}, {"order": "spins opposed in all of the Mn–Mn pairs at 3.13 Å, half at 3.41 Å, half at 3.45 Å and half at 4.55 Å", "energy_meV_per_magnetic_atom": 9.0}]}, "structure": {"cell": {"a": 3.765, "b": 8.917, "c": 8.927, "alpha": 105.5, "beta": 96.22, "gamma": 90.6}, "sites": [["Cs", "1a", 0, 0, 0], ["Mn", "1a", 0.0827, 0.4706, 0.3099], ["Mn", "1a", 0.2251, 0.8408, 0.4208], ["Mn", "1a", 0.5052, 0.5015, 0.0007], ["Mn", "1a", 0.7614, 0.165, 0.5796], ["Mn", "1a", 0.9319, 0.5288, 0.6892], ["S", "1a", 0.108, 0.6526, 0.1651], ["S", "1a", 0.173, 0.3326, 0.5008], ["S", "1a", 0.3275, 0.0222, 0.6581], ["S", "1a", 0.4863, 0.6632, 0.8343], ["S", "1a", 0.5231, 0.3364, 0.164], ["S", "1a", 0.6597, 0.9811, 0.3426], ["S", "1a", 0.8231, 0.6665, 0.4963], ["S", "1a", 0.9016, 0.3485, 0.8362]], "relaxed_in": "r²SCAN", "starting_structure": "a calculated one from the Alexandria database"}, "ground_state": {"method": "r²SCAN", "program": "dft", "energy_above_hull_meV_per_atom": 19}, "notes_on_the_results": {"notes": ["As its structure relaxed, its spins took another pattern, or gathered on other atoms, than in any order that was first compared. In most such crystals with a gap, another of our runs found a state with parallel spins that lay nearly as low, or lower. So its lead over parallel spins may not measure their coupling, and the kind of order isn't decided.", "By their coarse meshes of k-points, the list's energies can be several meV off.", "The crystal's relaxation began in space group C2/m with 14 atoms in the primitive cell, and didn't keep that symmetry.", "Spins are opposed in all of the Mn4–Mn5 pairs at 3.16 Å and in none of the Mn1–Mn2 pairs at 3.20 Å.", "This is the lowest state found from 41 collinear starts. The list's distances and energies, per Mn, are from rougher runs with fewer k-points, on one structure from earlier in the search, far from the final one. The order that ends lowest has half at 3.13 Å, all at 3.41 Å, all at 3.45 Å and half at 4.55 Å opposed. With the two compared states relaxed and with the full k-points, this state lies 39 meV per Mn below parallel spins. The list leaves out further states, from +18.7 up.", "This order ends lower than any in the list, after a relaxation that strains the crystal by up to 5.7% and shifts atoms by up to 0.33 Å.", "Parallel spins gain 18.0 meV per Mn by a distortion that changes the crystal's symmetry, to which an opposed order led, and the comparison allows for that.", "Without a U, the gap in r²SCAN of a compound with moments on an open d shell can be several times too narrow."]}}